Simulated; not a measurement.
{"title": "Condensation, on amorphous SiO₂ with 4.1 OH per nm²: first SnCl₄ binds at O–H and loses Cl as HCl; then H₂O replaces the grafted group's Cl with OH, releasing HCl (three times); and in this step the grafted group loses OH as H₂O to another O–H", "sort": "condensation", "process": "Steps of this sort occur in a film's cross-linking during atomic layer deposition. These molecules and this surface are one of many combinations that were calculated for comparison, and need not be a working process.", "equation": "O–H* + O–Sn(OH)₃* → (O)₂Sn(OH)₂* + H₂O", "notation": "A star marks what is bound to the surface. The atoms before a grafted atom count the surface's hydrogens that its ligands have taken, and it may be bonded to more.", "surface": "amorphous SiO₂ with 4.1 OH per nm², carrying the product of O–H* + SnCl₄ → O–SnCl₃* + HCl, and then of O–SnCl₃* + H₂O → O–SnCl₂(OH)* + HCl, and then of O–SnCl₂(OH)* + H₂O → O–SnCl(OH)₂* + HCl, and then of O–SnCl(OH)₂* + H₂O → O–Sn(OH)₃* + HCl. Its Sn atom is bonded to one O and one OH of the face's own", "molecules": ["SnCl₄, tin tetrachloride", "H₂O, water"], "series": [{"series": "on several surfaces: first SnCl₄ binds at X–H and loses Cl as HCl; then H₂O replaces the grafted group's Cl with OH, releasing HCl (three times); and in this step the grafted group loses OH as H₂O to another X–H", "what_changes": "the surface", "here": "amorphous SiO₂ with 4.1 OH per nm²"}, {"series": "on amorphous SiO₂ with 4.1 OH per nm²: first MCl₄ binds at O–H and loses Cl as HCl; then H₂O replaces the grafted group's Cl with OH, releasing HCl (three times); and in this step the grafted group loses OH as H₂O to another O–H", "what_changes": "the central atom M", "here": "Sn"}], "method": {"slab": "The slab was cut from a glass that the learned potential PET-MAD-S 1.6 quenched from the melt, and that r²SCAN+rVV10 relaxed to zero stress. Its lower part is held, and the cut bonds there are capped with H or OH. That potential chose which silanols to condense, and annealed the top, and r²SCAN+rVV10 then chose among several forms. This is one patch of 1.5 nm² of one glass, whose sites differ from each other and from other patches'. It has strained small rings, and hollows about 5 Å deep. The first exchange was kept to silanols with another Si's within 3.2 Å, so that a second is in reach. For this record DFT relaxed all but the 34 held atoms of the slab's 107 (SnSi₂₉H₁₄O₆₃), in a periodic cell of 12.05 by 12.04 Å at 91° (1.45 nm²) that is 25 Å high. Any DFT that went into making the slab beforehand, as for its lattice constants, was done in our DFT code, another plane-wave PAW code.", "dft": "Plane-wave PAW DFT in VASP 6.6.1, with a cutoff of 500 eV, the Γ point alone, Gaussian smearing of 0.01 eV and a dipole correction. Each gas is one molecule in a box, at the same cutoff. The PAW datasets are VASP's H_GW, O_GW_new, Si and Sn_d, whose projectors are applied in real space on slabs. Structures were converged on r²SCAN+rVV10's own forces, to 0.03 eV/Å unless a doubt says otherwise, by our optimiser, in which a learned potential only chooses the next point. Each energy is then a single point from a fresh start, with its total moment held at a whole number. Where a closed shell on a slab had orbitals that polarise easily, or a narrow gap, a start with opposed moments was tried too, and a triplet if that won, if the gap was narrow or, in r²SCAN+rVV10, if one atom had filled and empty levels close together. A molecule with a small gap was tried at other total moments. Other methods began from r²SCAN+rVV10's moments, and on a slab kept an open shell's total. The lowest state is given, and that search can miss a lower one. The values in HSE06-D3(BJ), rev-vdW-DF2 and RPBE are such single points on r²SCAN+rVV10's structures, and not those methods' own minima or saddles. RPBE has no dispersion term, so can put a state that dispersion binds, as it does a large adsorbed molecule, far too high. Short launches in RPBE start each run, seed its spins, and print the charges of r²SCAN+rVV10's orbitals, which they then hold still. Their energies and forces, of which VASP can warn, aren't used.", "search": "Paths were searched with the potential PET-MAD (PET-MAD-S 1.6, learned from r²SCAN without spin), with D3(BJ) added. From 12 choices of reacting atoms it relaxed 220 poses with the bonds half made, tried to climb from 32 of them to saddles, and drove the bonds from 20 other starts, and found 45 paths, repeats included. The choices were of these sorts: at an OH bonded to one Si and one Sn, with that group's own hydrogen; at an OH bonded to one Si, with that group's own hydrogen. A second learned potential made 184 further searches for saddles. The path that is given began as the second potential's proposal. 9 of the lowest paths were then tried in DFT. The record gives one that runs downhill from the gas if there is one, and otherwise the lowest, preferring those without side reactions. Each saddle has a negative curvature in DFT, and was followed down on both sides. A lower path, or another reaction altogether, may exist.", "clusters": "A value “on a cluster” is the slab's in HSE06-D3(BJ), plus the named method's less HSE06-D3(BJ)'s on H12O6Si2Sn, which is cut from each structure around the reacting atoms, with H on its 7 cut bonds. A gas is its own cluster. Those runs are PySCF's, all-electron and scalar-relativistic (X2C), with density fitting and no counterpoise correction. The functionals are in x2c-TZVPPall with added diffuse functions, and the VV10 and rVV10 terms are evaluated on densities that were converged without them. CCSD(T) is on restricted Hartree–Fock orbitals in x2c-TZVPPall, with a frozen core, and without the empty natural orbitals that MP2 and HSE06 hardly fill. MP2 adds those orbitals and the step to x2c-QZVPPall with diffuse functions, without extrapolating. Whatever the cluster leaves out, such as most of a molecule's binding by dispersion, stays the hybrid's. As a test of the cut, the change from r²SCAN+rVV10 to HSE06-D3(BJ) in the barrier differs by 0.01 eV between cluster and slab, or 3% of that value. In six other cases, ωB97M-V's values on a cluster lay a mean 0.07 eV (6%) from its values on the whole slab in our DFT code, mostly binding more, and 0.19 eV (25%) for one adsorption.", "zero_point_terms": "They are harmonic, from the vibrations of 13 atoms at and around the reacting bonds, with all the others held. Each is for r²SCAN+rVV10's own states, and needn't suit a method whose value is between others. DFT's are from central differences of 0.03 Å, which soften the turning of an X–H, so that a free H₂'s or HF's reads up to about 200i cm⁻¹. "}, "known_errors": ["This sort of step hasn't been checked against measurements. Where 17 of our saddles' energies from the gas were set against experiments, mostly for small molecules on silicon and metals, r²SCAN+rVV10 was off by 0.38 eV on average (70% of their mean size), and too low in 16. On the same structures the error was 0.30 eV (55%) in rev-vdW-DF2, 0.28 eV (51%) in RPBE. These checks, and any counts of repeated searches, are from calculations in our DFT code, another code. On our DFT code's structures for 81 cases, VASP's barriers and energies differed from that code's by a mean 0.016 eV in r²SCAN+rVV10 (1.4% of their mean size), by 0.009 eV or less in HSE06-D3(BJ) and RPBE (under 1%), and by 0.031 eV in rev-vdW-DF2 (3%). In the 38 quickest of 64 cases that were repeated whole, r²SCAN+rVV10's values differed by a median 0.013 eV (1%). But three of those searches ended with another path or site, and had values up to fourfold, or 1.5 eV, apart.", "In 97 random steps of this kind, searched with one potential, a second search with twice the tries found a path more than 0.1 eV lower, or one with no barrier, in 16, where barriers averaged 0.9 eV. Three slower ones hadn't ended, and neither search can find a mechanism that wasn't among its routes.", "In our DFT code, a finer k-mesh moved barriers and reaction energies by under 0.01 eV on average (under 1%), and by 0.17 eV at most.", "Energies are electronic ones, extrapolated to no smearing, with no zero-point, thermal or entropy terms and no spin–orbit coupling. They hold for this slab and coverage, and the slab's size wasn't varied for this case."], "reacting_bonds": {"site_and_mechanism": "at an OH bonded to one Si, with that group's own hydrogen", "bonds_to_form": ["H101–O106", "Sn99–O98"], "bonds_to_break": ["O98–H101"], "bonds_free_to_break_or_stay": ["Sn99–O106"]}, "outcome": "One saddle was found on the path. The path's largest rise is from the path's end to the products apart.", "values": [{"quantity": "barrier", "definition": "The energy of the saddle less that of the surface before the step. The path itself starts 0.11 eV above the latter, and no barrier between those two was calculated.", "eV": {"r²SCAN+rVV10": 0.34, "CCSD(T) on a cluster": 0.47, "HSE06-D3(BJ)": 0.36, "rev-vdW-DF2": 0.24, "RPBE": 0.21, "ωB97M-V on a cluster": 0.49}, "agreement": "The slab's 3 methods with dispersion span 0.12 eV, or 35% of r²SCAN+rVV10's value.", "zero_point_term_to_add_eV": {"r²SCAN+rVV10": -0.07}}, {"quantity": "reverse barrier", "definition": "The energy of the saddle less that of the path's end.", "eV": {"r²SCAN+rVV10": 0.68, "CCSD(T) on a cluster": 0.82, "HSE06-D3(BJ)": 0.72, "rev-vdW-DF2": 0.61, "RPBE": 0.64, "ωB97M-V on a cluster": 0.8}, "agreement": "The slab's 3 methods with dispersion span 0.11 eV, or 16% of r²SCAN+rVV10's value.", "zero_point_term_to_add_eV": {"r²SCAN+rVV10": -0.1}}, {"quantity": "largest rise", "definition": "Each method's own largest rise from one state to a later one, between the reactants and the products, among the states that it calculated. In r²SCAN+rVV10 it's from the path's end to the products apart.", "eV": {"r²SCAN+rVV10": 0.92, "CCSD(T) on a cluster": 0.79, "HSE06-D3(BJ)": 0.79, "rev-vdW-DF2": 0.78, "RPBE": 0.44, "ωB97M-V on a cluster": 0.83}, "agreement": "The slab's 3 methods with dispersion span 0.14 eV, or 15% of r²SCAN+rVV10's value.", "zero_point_term_to_add_eV": {"r²SCAN+rVV10": -0.13}}, {"quantity": "reaction energy", "definition": "The energy of the products apart less that of the surface before the step. It's negative where the step releases energy. The surface after was relaxed from this path's end, and may not be in its lowest form.", "eV": {"r²SCAN+rVV10": 0.58, "CCSD(T) on a cluster": 0.44, "HSE06-D3(BJ)": 0.42, "rev-vdW-DF2": 0.41, "RPBE": 0.01, "ωB97M-V on a cluster": 0.51}, "agreement": "The slab's 3 methods with dispersion agree on the sign, and span 0.17 eV, or 29% of r²SCAN+rVV10's value.", "zero_point_term_to_add_eV": {"r²SCAN+rVV10": -0.11}}, {"quantity": "reaction energy before anything leaves", "definition": "The energy of the path's end less that of the surface before the step.", "eV": {"r²SCAN+rVV10": -0.34, "CCSD(T) on a cluster": -0.35, "HSE06-D3(BJ)": -0.36, "rev-vdW-DF2": -0.36, "RPBE": -0.43, "ωB97M-V on a cluster": -0.32}, "agreement": "The slab's 3 methods with dispersion agree on the sign, and span 0.02 eV, or 6% of r²SCAN+rVV10's value. RPBE, without dispersion, has the same sign as r²SCAN+rVV10.", "zero_point_term_to_add_eV": {"r²SCAN+rVV10": 0.03}}, {"quantity": "desorption energy of what leaves", "definition": "The energy of the products apart less that of the path's end. It includes the surface's relaxation afterwards, and no barrier to it was searched for.", "eV": {"r²SCAN+rVV10": 0.92, "CCSD(T) on a cluster": 0.79, "HSE06-D3(BJ)": 0.79, "rev-vdW-DF2": 0.78, "RPBE": 0.44, "ωB97M-V on a cluster": 0.83}, "agreement": "The slab's 3 methods with dispersion agree on the sign, and span 0.14 eV, or 15% of r²SCAN+rVV10's value. RPBE, without dispersion, has the same sign as r²SCAN+rVV10.", "zero_point_term_to_add_eV": {"r²SCAN+rVV10": -0.13}}], "rate_constants": {"about": "log₁₀ of rates in s⁻¹ over one saddle at one site, by harmonic transition-state theory. Each takes its method's energies, and r²SCAN+rVV10's quantum vibrations of the atoms that the zero-point terms cover, with those under 50 cm⁻¹ raised to that. The spread is that of the methods with dispersion. It isn't the whole error, since tunnelling, other paths, anharmonic motion and the other atoms' entropy are left out. None is given where a barrier is too low for the theory, or from a molecule that the method binds by under 3kT. They haven't been checked against measurements, and aren't rates of growth or etching.", "tables": [{"of": "From the surface before the step over the saddle. The products lie above this saddle, so the whole step can be far slower.", "rates": [{"celsius": 100, "log10_per_second": {"r²SCAN+rVV10": 8.8, "CCSD(T) on a cluster": 7.0, "HSE06-D3(BJ)": 8.6, "rev-vdW-DF2": 10.1, "RPBE": 10.6, "ωB97M-V on a cluster": 6.9}, "spread_in_decades": 3.2}, {"celsius": 200, "log10_per_second": {"r²SCAN+rVV10": 9.6, "CCSD(T) on a cluster": 8.1, "HSE06-D3(BJ)": 9.4, "rev-vdW-DF2": 10.6, "RPBE": 10.9, "ωB97M-V on a cluster": 8.0}, "spread_in_decades": 2.6}, {"celsius": 300, "log10_per_second": {"r²SCAN+rVV10": 10.0, "CCSD(T) on a cluster": 8.9, "HSE06-D3(BJ)": 9.9, "rev-vdW-DF2": 10.9, "RPBE": 11.2, "ωB97M-V on a cluster": 8.8}, "spread_in_decades": 2.1}, {"celsius": 400, "log10_per_second": {"r²SCAN+rVV10": 10.4, "CCSD(T) on a cluster": 9.4, "HSE06-D3(BJ)": 10.2, "rev-vdW-DF2": 11.1, "RPBE": 11.3, "ωB97M-V on a cluster": 9.3}, "spread_in_decades": 1.8}]}, {"of": "Backwards from the path's end over the saddle. The molecule can desorb instead, so this doesn't rank gases by how readily they react.", "rates": [{"celsius": 100, "log10_per_second": {"r²SCAN+rVV10": 4.3, "CCSD(T) on a cluster": 2.4, "HSE06-D3(BJ)": 3.8, "rev-vdW-DF2": 5.3, "RPBE": 4.8, "ωB97M-V on a cluster": 2.6}, "spread_in_decades": 2.9}, {"celsius": 200, "log10_per_second": {"r²SCAN+rVV10": 5.9, "CCSD(T) on a cluster": 4.5, "HSE06-D3(BJ)": 5.5, "rev-vdW-DF2": 6.7, "RPBE": 6.3, "ωB97M-V on a cluster": 4.6}, "spread_in_decades": 2.2}, {"celsius": 300, "log10_per_second": {"r²SCAN+rVV10": 7.0, "CCSD(T) on a cluster": 5.8, "HSE06-D3(BJ)": 6.7, "rev-vdW-DF2": 7.6, "RPBE": 7.3, "ωB97M-V on a cluster": 5.9}, "spread_in_decades": 1.8}, {"celsius": 400, "log10_per_second": {"r²SCAN+rVV10": 7.8, "CCSD(T) on a cluster": 6.7, "HSE06-D3(BJ)": 7.5, "rev-vdW-DF2": 8.3, "RPBE": 8.0, "ωB97M-V on a cluster": 6.8}, "spread_in_decades": 1.6}]}]}, "notes": ["A separate search over sites and conformers found no product of this equation alone that lies more than 0.05 eV below this path's.", "HSE06-D3(BJ)'s exact exchange is on VASP's coarser grid (PRECFOCK = Fast). "], "states": {"about": "All of these are r²SCAN+rVV10's, unless a key names another method. An atom's number is its place in the cell, and a bonded neighbour is any atom within about 1.3 times the sum of the covalent radii, which at a saddle can be a mere contact. Energies count from the surface before the step, with any arriving gas far away. An imaginary wavenumber is from DFT's curvature along a direction that the optimiser's model gave, so its size is roughly a lower limit. Stiff vibrations are the harmonic ones above 1300 cm⁻¹, of the atoms around the reacting bonds alone. A slab's gap and edges are those of the whole thin slab at its k-points, surface states and underside included, so they aren't the material's own. Where a molecule has no bound empty level, its LUMO is a state of its box. The dipole is the whole cell's, and is positive where its positive end is on top. Bader's charges are from VASP's smooth valence density, in basins that critic2 found, and in tests lay up to 0.23 e from those of our DFT code (about 6% of Si's, and 10% of H's). ", "in_order": [{"state": "the surface before the step", "is": "a minimum", "energy_eV": 0.0, "lengths_Å": {"H101–O106": 1.77, "Sn99–O98": 3.22, "O98–H101": 0.99, "Sn99–O106": 2.01}, "stiff_vibrations_per_cm": [3294, 3587, 3752, 3786, 3803], "bonded_neighbours_Å": {"O98": "H101 0.99, Si79 1.62", "Sn99": "O96 1.94, O103 1.96, O100 1.97, O106 2.01, O97 2.26", "H101": "O98 0.99", "O106": "H107 0.96, Sn99 2.01"}, "bader_charges_e": {"O98": -1.5, "Sn99": 2.51, "H101": 0.68, "O106": -1.27}, "gap_eV": {"r²SCAN+rVV10": 5.43, "HSE06-D3(BJ)": 6.6}, "band_edges_from_the_vacuum_eV": {"r²SCAN+rVV10": {"highest_filled": -7.81, "lowest_empty": -2.38}, "HSE06-D3(BJ)": {"highest_filled": -8.75, "lowest_empty": -2.15}}, "dipole_e_Å": -0.25}, {"state": "the path's start", "is": "a minimum", "energy_eV": 0.11, "lengths_Å": {"H101–O106": 3.27, "Sn99–O98": 2.32, "O98–H101": 0.96, "Sn99–O106": 1.95}, "other_bonds_since_the_reactants": "O97–Sn99 parted"}, {"state": "the saddle", "is": "a saddle", "energy_eV": 0.34, "lengths_Å": {"H101–O106": 1.35, "Sn99–O98": 2.16, "O98–H101": 1.12, "Sn99–O106": 2.07}, "angles_deg": {"O98–H101–O106": 138, "Sn99–O106–H101": 78, "H101–O98–Sn99": 78, "O106–Sn99–O98": 66}, "imaginary_wavenumber_per_cm": 612, "stiff_vibrations_per_cm": [1903, 3284, 3543, 3757, 3792], "bonded_neighbours_Å": {"O98": "H101 1.12, Si79 1.64, Sn99 2.16", "Sn99": "O100 1.95, O103 1.95, O96 2.04, O106 2.07, O98 2.16", "H101": "O98 1.12", "O106": "H107 0.96, Sn99 2.07"}, "bader_charges_e": {"O98": -1.47, "Sn99": 2.48, "H101": 0.66, "O106": -1.23}, "gap_eV": {"r²SCAN+rVV10": 5.33, "HSE06-D3(BJ)": 6.55}, "dipole_e_Å": -0.54, "other_bonds_since_the_reactants": "O97–Sn99 parted"}, {"state": "the path's end", "is": "a minimum", "energy_eV": -0.34, "lengths_Å": {"H101–O106": 0.97, "Sn99–O98": 1.97, "O98–H101": 2.39, "Sn99–O106": 2.28}, "stiff_vibrations_per_cm": [1610, 3280, 3506, 3686, 3775, 3778], "bonded_neighbours_Å": {"O98": "Si79 1.61, Sn99 1.97", "Sn99": "O100 1.95, O103 1.96, O98 1.97, O96 2.03, O106 2.28", "H101": "O106 0.97", "O106": "H101 0.97, H107 0.97, Sn99 2.28"}, "bader_charges_e": {"O98": -1.46, "Sn99": 2.49, "H101": 0.68, "O106": -1.26}, "gap_eV": {"r²SCAN+rVV10": 5.3, "HSE06-D3(BJ)": 6.5}, "dipole_e_Å": -0.1, "other_bonds_since_the_reactants": "O97–Sn99 parted"}, {"state": "the surface after the step", "is": "a minimum", "lengths_Å": {"Sn99–O98": 1.95}, "stiff_vibrations_per_cm": [3453, 3643, 3779], "bonded_neighbours_Å": {"O98": "Si79 1.62, Sn99 1.95", "Sn99": "O103 1.94, O100 1.94, O98 1.95, O96 1.98"}, "bader_charges_e": {"O98": -1.43, "Sn99": 2.45}, "gap_eV": {"r²SCAN+rVV10": 4.97, "HSE06-D3(BJ)": 6.23}, "band_edges_from_the_vacuum_eV": {"r²SCAN+rVV10": {"highest_filled": -8.4, "lowest_empty": -3.43}, "HSE06-D3(BJ)": {"highest_filled": -9.33, "lowest_empty": -3.1}}, "dipole_e_Å": -0.55, "other_bonds_since_the_reactants": "O97–Sn99 parted"}, {"state": "the leaving gas", "is": "a molecule of H₂O", "lengths_Å": {"H101–O106": 0.96}, "stiff_vibrations_per_cm": [1636, 3780, 3883], "bonded_neighbours_Å": {"H101": "O106 0.96", "O106": "H107 0.96, H101 0.96"}, "bader_charges_e": {"H101": 0.62, "O106": -1.24}, "homo_lumo_gap_eV": {"r²SCAN+rVV10": 7.19, "HSE06-D3(BJ)": 7.96}}]}, "structures": {"about": "Positions in Å of the reacting groups and the atoms that hold them, with the vacuum along +z. The slab is periodic in its plane, so two bonded atoms may be printed a cell apart. The minima and saddles are r²SCAN+rVV10's.", "the path's start": "Si79 11.19 6.63 14.81; O96 8.31 5.14 15.65; O98 11.13 5.29 15.79; Sn99 9.42 4.79 17.28; O100 10.59 3.17 17.25; H101 11.89 4.72 15.92; O103 8.11 4.22 18.63; O106 10.10 6.46 18.04; H107 9.54 6.74 18.77", "the saddle": "Si79 11.21 6.65 14.81; O96 8.44 5.06 15.62; O98 11.30 5.39 15.85; Sn99 9.72 4.78 17.19; O100 9.74 2.84 17.30; H101 11.81 5.42 16.85; O103 8.81 6.00 18.42; O106 11.55 5.05 18.12; H107 11.53 5.75 18.79", "the path's end": "Si79 11.23 6.61 14.84; O96 8.37 5.09 15.66; O98 11.33 5.36 15.86; Sn99 9.85 4.78 17.01; O100 9.79 2.85 17.26; H101 12.34 5.11 18.02; O103 9.24 6.01 18.42; O106 11.58 4.75 18.50; H107 11.33 5.41 19.16"}, "run_times": ["search for the lowest product with the learned potential PET-MAD and D3(BJ), 5 runs (106 to 109 atoms): 388 to 501 s each on 16 vCPUs (AMD EPYC, Intel Xeon).", "first guesses at the step's saddles with the learned potential PET-MAD and D3(BJ), 5 runs (106 to 109 atoms): 300 to 682 s each on 16 vCPUs (AMD EPYC, Intel Xeon).", "relaxations with a learned potential, and not DFT, 5 runs (104 to 107 atoms): 14 to 46 s each on one shared H100.", "checks of the proposed structures with the learned potential PET-MAD and D3(BJ), 6 runs (106 to 109 atoms): 33 to 210 s each on 8 vCPUs (AMD EPYC, Intel Xeon).", "search for the step's paths with the learned potential PET-MAD and D3(BJ) (107 atoms): 2,612 s on 16 vCPUs (AMD EPYC).", "searches for saddles and their ends with a learned potential, and not DFT, 3 runs (107 atoms): 28 to 93 s each on one shared H100.", "single points of a molecule or a capped cluster in HSE06-D3(BJ), ωB97M-V, r²SCAN+rVV10, in a triple-zeta basis, in PySCF, 5 runs (3 to 21 atoms): 9 to 219 s each on 8 vCPUs (AMD EPYC, Intel Xeon).", "CCSD(T) of a molecule or a capped cluster in a triple-zeta basis, with MP2 in a quadruple-zeta one, in PySCF, 4 runs (18 to 21 atoms): 546 to 3,078 s each on 16 vCPUs (AMD EPYC, Intel Xeon).", "CCSD(T) of a molecule or a capped cluster in a triple-zeta basis, with MP2 in a quadruple-zeta one, in PySCF (3 atoms): 7 s on 8 vCPUs (AMD EPYC)."]}